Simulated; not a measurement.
{"formula": "Cs2Sr(SeO3)2", "space_group": "R-3m", "property": "relaxed structure and formation energy", "method": {"name": "r²SCAN", "program": "dft", "known_error": "On oxides and halides in our tests, it missed measured formation enthalpies by 0.07 eV per atom and volumes by 1% on average. Its competing phases and elements may have used any of our builds. Put on one zero, their energies agreed within 0.13 meV per atom in nine of ten, but about one magnetic run in fifty ended in another state."}, "notes": ["A learned potential took the relaxation's first steps, and DFT finished it. No distortion of lower symmetry was looked for, except any that an order of spins or orbitals brings, so the crystal may be unstable against one.", "The hull is built from a list of measured and predicted phases of these elements, in the same method. Most of those were relaxed by a learned potential and then loosely by DFT, which in a few left the potential's cell as it was.", "The formation energy is relative to bcc Cs, fcc Sr (ferromagnetic in r²SCAN, unlike the real metal; the moments lower that metal by about 8 meV per Sr atom), trigonal Se and O₂ molecules.", "Our list of phases has no other structure of this formula, so none was compared.", "The gap in r²SCAN is typically 20 to 30% too narrow, by our tests."], "values": {"formation_energy_eV_per_atom": -1.797, "energy_above_hull_meV_per_atom": 2, "cohesive_energy_eV_per_atom": 4.09, "band_gap_eV": 4.81, "gap_is_direct": false, "least_direct_gap_eV": 4.91, "density_g_per_cm3": 4.48, "volume_Å3_per_atom": 20.46, "magnetic_order": "none", "dimensions_of_bonding": 3, "is_polar": false, "nearest_neighbours_Å": {"Se–O": 1.7, "Sr–O": 2.53, "Cs–O": 3.26}, "neighbours": {"Cs": "9 O (3 at 3.26 and 6 at 3.28 Å) and 1 Se at 3.75 Å [3 more Se at 4.00 Å]", "Sr": "6 O at 2.53 Å [SrO₆ octahedron, angles 84 to 96°]", "Se": "3 O at 1.70 Å and 1 Cs at 3.75 Å", "O": "1 Se at 1.70 Å, 1 Sr at 2.53 Å and 3 Cs (1 at 3.26 and 2 at 3.28 Å)"}, "shortest_distances_of_other_pairs_Å": {"Cs–Cs": 3.77}, "lowest_mixture_of_other_formulas": [{"formula": "Cs2SeO3", "space_group": "Pnma", "share_of_atoms": 0.545, "formation_energy_eV_per_atom": -1.587, "structure_is_by_analogy": true}, {"formula": "SrSeO3", "space_group": "P2_1/m", "share_of_atoms": 0.455, "formation_energy_eV_per_atom": -2.052, "structure_is_from": "the Materials Project"}], "energy_above_that_mixture_meV_per_atom": 2}, "structure": {"cell": {"a": 6.07, "c": 21.164}, "sites": [["Cs", "6c", 0, 0, 0.1994], ["Sr", "3a", 0, 0, 0], ["Se", "6c", 0, 0, 0.3764], ["O", "18h", 0.1474, 0.8526, 0.5908]], "relaxed_in": "r²SCAN", "before_relaxation": {"source": "a calculated one, made by putting other elements into a structure from the Materials Project or the Crystallography Open Database and relaxing it with the learned potential PET-OMat", "space_group": "R-3m", "cell": {"a": 6.173, "c": 21.612}, "sites": [["Cs", "6c", 0, 0, 0.2007], ["Sr", "3a", 0, 0, 0], ["Se", "6c", 0, 0, 0.3754], ["O", "18h", 0.1479, 0.8521, 0.5922]]}}, "notes_on_the_results": {"notes": ["Through its 6 O, Sr shares corners with 6 Se. Through its 3 O, Se shares corners with 3 Sr. That count leaves out Cs.", "No moments survive from a start with parallel spins.", "The band gap is indirect, from the zone-boundary point k = (0, 0, 1.5) to a point near k = (0.29, 0.29, 0). The least direct gap lies at a point near k = (0.32, 0.35, 0.38). Here k is in the reciprocal axes of the conventional cell."]}, "run_times": {"relaxation_and_ground_state": ["The learned potential PET-MAD, first guess at the structure, which DFT may not use (11 atoms): 13 s on 4 vCPUs (Intel Xeon).", "r²SCAN single point, 2 runs (11 atoms): 9 s (50 k-points, spin-polarised) and 10 s (196 k-points) on 4 vCPUs (Intel Xeon).", "r²SCAN relaxation (11 atoms, 50 k-points, 5 steps): 9 s on 4 vCPUs (AMD EPYC).", "r²SCAN single point with band energies, 3 runs (11 atoms, 50 k-points): from 9 s (bands at 38 k-points) to 13 s (bands at 49 k-points) on 4 vCPUs, summing to 34 s.", "Together these used 5.0 vCPU-minutes."]}}